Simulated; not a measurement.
{"step": "CHNH2* → CHNH* + H*", "face": "CoAl(110)", "about": "Part of a network of reactions for the thermal atomic layer deposition of CoAl on itself. The slab was cut from the crystal at rev-vdW-DF2's lattice (a = 2.839 Å), and is 6.2 Å thick, with its lowest 50% of atoms held and Al and Co outermost. It's the face that NiAl and RhAl have lowest in rev-vdW-DF2, and its surface energy is 5% above that of CoAl's own lowest, (210), at the middle of the film's range of chemical potentials. In rev-vdW-DF2's tests of this slab with Cl, CO and an adatom, a finer k-mesh than the energies' moved an energy of adsorption by up to 0.02 eV (0.8%), a wider cell (where the site was the same) by 0.006 eV (0.3%), and more held layers by 0.04 eV (1.9%), where the percentages are of those energies' mean size. The clean slab has no moment in rev-vdW-DF2, but r²SCAN+rVV10 has a magnetic state that is 41 meV an atom lower, which isn't used.", "method": "Plane-wave PAW DFT in our DFT code. rev-vdW-DF2 made the structures and vibrations, from starts that learned potentials proposed, and r²SCAN+rVV10, optB88-vdW and RPBE are single points on those structures. optB88-vdW is close kin to rev-vdW-DF2, so their agreement shows little, and RPBE has no dispersion, so it binds large fragments too weakly. A star marks what is adsorbed. Each fragment is alone in its cell on a clean face, where a film that grows is crowded and rough. Energies are electronic, with no zero-point energy unless they say so. The slab is Al32Co32, with its lowest 32 atoms held, in a cell of 0.91 nm² by 22.5 Å, with a dipole correction. Its k-mesh is 2×2 shifted for structures and 3×3 shifted for energies, which are extrapolated from a Gaussian smearing of 0.2 eV. Each energy had a search for lower electronic states. rev-vdW-DF2's also tested for a magnet, and the other methods have spin only where it found one. Wavenumbers are with the slab held still, so by the reduced mass the stretch of a bond to one of its atoms is too low, by up to about half where that atom is much the lighter. Reactants and products are each at their lowest found, and apart, from runs that aren't among those timed here. Atoms count as bonded within 1.22 times the sum of their covalent radii plus 0.1 Å, and hollows of different stacking aren't told apart.", "search": "The learned potential PET-MAD began 18 scans and 40 guesses with the bonds half made, and refined the lowest, which it also tried at 24 other places. Another learned potential climbed from 32 copies of the lowest tops. DFT tried 3 of the lowest paths, and a lower one may exist. Moves between sites and conformers are taken to be faster than the step. One calculator jumped between all these structures, which is the likely cause of any warning on its trajectory's energy.", "known_errors": ["Against 15 barriers of small molecules on Ru, Rh, Ir and NiAl, derived from measurements (three are those of functionals that match molecular beams, one of them RPBE), the mean absolute error was 0.41 eV (46% of the mean size) in rev-vdW-DF2, 0.50 (55%) in r²SCAN+rVV10, 0.35 (39%) in optB88-vdW and 0.16 (18%) in RPBE. On average rev-vdW-DF2 put the 7 from the gas 0.56 eV (77%) too low, the 5 splittings on the surface 0.29 eV (31%) too low and the 3 recombinations 0.28 eV (22%) too high. In rev-vdW-DF2, 29 differences between them of over 0.2 eV (0.87 on average) were 58% off, and 86% had the right sign. So rev-vdW-DF2 missed our pass mark (0.2 eV and 25%, with differences under 50% off and 85% right in sign). RPBE met it. Trends between faces are barely tested. No measured case had a halogen, a precursor or a large ligand, or was on Mo or a silicide.", "A random 162 steps were searched again on PET-MAD alone, about three times as hard and from another seed. In rev-vdW-DF2 its top was over 0.1 eV lower (about 14% of a typical barrier) in 24, and that much higher in 11. Only 10 of the lower ones were converged saddles that lead to the products, and those were at most 0.5 eV lower.", "As a test of the program alone, VASP made r²SCAN+rVV10 single points on the same structures for 1099 steps of smaller fragments without spin. Its barriers differed from our DFT code's by a mean 0.004 eV (0.6% of their mean size), and by at most 0.03."], "outcome": "The top is a saddle that was converged on DFT's forces, with a negative curvature along its mode. DFT relaxations from its two sides gave the structures before and after it. Those could stop at 0.05 eV/Å, so either may be a shelf and no true minimum.", "top_above_the_reactants_eV": {"rev-vdW-DF2": 0.81, "r²SCAN+rVV10": 0.82, "optB88-vdW": 0.82, "RPBE": 0.84, "range": "0.03 eV, 4% of their mean size (0.01 eV without RPBE)"}, "reaction_energy_eV": {"rev-vdW-DF2": -0.98, "r²SCAN+rVV10": -1.04, "optB88-vdW": -0.99, "RPBE": -0.85, "range": "0.19 eV, 20% of their mean size (0.06 eV without RPBE)", "signs": "agree"}, "rates": {"about": "By transition-state theory, at kT/h over the highest in free energy of the top and the two sides, with no tunnelling, diffusion or count of equivalent paths. Where two fragments meet, a constant is per site, and is to be multiplied by both coverages. The adsorbate's atoms vibrate harmonically on a rigid slab, with imaginary modes and those under 50 cm⁻¹ raised to that, which understates the entropy of what is loosely bound.", "°C": [200, 300, 400], "forward": {"rev-vdW-DF2_zero_point_change_to_the_top_eV": -0.18, "rev-vdW-DF2_prefactor_over_the_top_at_300_°C_per_s": "1.5e+13", "log10_rate_constant_per_s": {"rev-vdW-DF2": [6.4, 7.6, 8.5], "r²SCAN+rVV10": [6.2, 7.5, 8.4], "optB88-vdW": [6.3, 7.5, 8.4], "RPBE": [6.0, 7.3, 8.3], "range": [0.4, 0.3, 0.2], "range_without_RPBE": [0.2, 0.1, 0.1]}}, "backward": {"rev-vdW-DF2_zero_point_change_to_the_top_eV": -0.01, "rev-vdW-DF2_prefactor_over_the_top_at_300_°C_per_s": "1.5e+13", "log10_rate_constant_per_s": {"rev-vdW-DF2": [-5.8, -2.4, -0.1], "r²SCAN+rVV10": [-6.5, -3.0, -0.6], "optB88-vdW": [-6.0, -2.6, -0.2], "RPBE": [-4.8, -1.6, 0.6], "range": [1.7, 1.4, 1.2], "range_without_RPBE": [0.7, 0.6, 0.5]}}}, "in_rev-vdW-DF2": {"apart": {"CHNH2*": "C to 1 Al and 2 Co; N to 1 Co", "CHNH*": "C to 1 Al and 2 Co; N to 1 Al and 1 Co", "H*": "H to 2 Co"}, "along_the_path": {"before": {"eV_against_the_top_on_the_structures_mesh": -0.81, "parting_N3–H5_Å": 1.03, "bonded": "C to 1 Al and 2 Co; N to 1 Co"}, "top": {"eV_against_the_top_on_the_structures_mesh": 0.0, "parting_N3–H5_Å": 1.31, "bonded": "C to 1 Al and 1 Co; N to 1 Co; H to 1 Co"}, "after": {"eV_against_the_top_on_the_structures_mesh": -1.62, "parting_N3–H5_Å": 2.76, "bonded": "C to 1 Al and 2 Co; N to 1 Al and 1 Co; H to 1 Al and 2 Co"}}, "at_the_top": {"bonds_to_the_slab_Å": {"C1–Co(s)": [1.85], "C1–Al(s)": [2.49], "N3–Co(s)": [2.02], "H5–Co(s)": [1.59]}, "own_bonds_Å": {"C1–H2": 1.1, "C1–N3": 1.36, "N3–H4": 1.03, "N3–H5": 1.31}, "bader_charge_e": -0.49, "bader_charges_e": {"C1": 0.13, "H2": 0.04, "N3": -1.14, "H4": 0.39, "H5": 0.1}, "work_function_eV": {"clean": 5.0, "with_it": 4.24}, "d_band_centre_of_the_bonded_atoms_when_clean_eV": -0.72, "largest_move_of_a_slab_atom_Å": 0.14, "wavenumbers_cm-1": "1025i 111 225 298 422 556 602 786 839 1127 1250 1282 1656 2944 3344", "structure_Å": "C1 0.00 0.00 1.60; H2 -0.56 -0.28 2.50; N3 0.79 1.10 1.74; H4 0.79 1.64 2.62; H5 2.03 0.98 1.34; Al(s) -1.01 1.54 -0.08; Co(s) -0.05 -0.76 -0.09; Co(s) 1.55 1.46 -0.09"}}, "run_times": ["a search for a fragment's poses with the learned potential PET-MAD (69 atoms): 177 s on 16 vCPUs (AMD EPYC).", "a search for a step's saddles with the learned potential PET-MAD (69 atoms): 682 s on 16 vCPUs (AMD EPYC).", "rev-vdW-DF2 search for a saddle and its ends in our DFT code, with the learned potential PET-MAD choosing the steps (69 atoms): 675 s on 16 vCPUs (AMD EPYC).", "rev-vdW-DF2 relaxation of a slab in our DFT code (64 atoms): 17 s on 16 vCPUs (AMD EPYC).", "rev-vdW-DF2 single point on a slab in our DFT code, with a search for lower electronic states, 3 runs (64 to 69 atoms): 11 to 340 s each on 16 vCPUs (AMD EPYC).", "r²SCAN+rVV10 single point on a slab in our DFT code, with a search for lower electronic states, 2 runs (64 to 69 atoms): 62 to 107 s each on 16 vCPUs (AMD EPYC).", "optB88-vdW single point on a slab in our DFT code, with a search for lower electronic states, 2 runs (64 to 69 atoms): 23 to 44 s each on 16 vCPUs (AMD EPYC).", "RPBE single point on a slab in our DFT code, with a search for lower electronic states, 2 runs (64 to 69 atoms): 15 to 47 s each on 16 vCPUs (AMD EPYC).", "searches for saddles and their ends with a learned potential, and not DFT (69 atoms): 16 s on one shared H100.", "rev-vdW-DF2 force constants of an adsorbate by finite differences in our DFT code (69 atoms): 346 s on 16 vCPUs (AMD EPYC)."]}